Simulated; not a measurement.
{"formula": "TiPt2Au", "space_group": "P4/mmm", "property": "plasma frequency and Fermi velocity", "method": {"name": "r²SCAN", "program": "The DFT code and BoltzTraP2 26.3.1", "known_error": "In our tests on 28 metals, its plasma frequencies missed the measured ones by 13% in the median and were mostly too high, most of all in the magnets Fe and FeSn, at 1.7 and 2.6 times the measured."}, "notes": ["BoltzTraP2 interpolated the bands from 288 irreducible k-points. The sums over the Fermi surface are at 300 K, without spin–orbit coupling. The plasma frequency is Drude's, unscreened. All electrons are taken to have one mean free path λ, which isn't calculated. Correlations that make electrons heavier are left out."], "structure": {"cell": {"a": 3.357, "c": 5.66}, "sites": [["Ti", "1a", 0, 0, 0], ["Pt", "2h", 0.5, 0.5, 0.2396], ["Au", "1b", 0, 0, 0.5]], "relaxed_in": "r²SCAN", "starting_structure": "a calculated one from the Alexandria database"}, "values": {"plasma_frequency_eV": 4.35, "rms_fermi_velocity_1e5_m_per_s": 5.49, "resistivity_times_mean_free_path_1e-16_ohm_m2": 15.2, "lowest_plasma_frequency_eV": 3.5, "highest_plasma_frequency_eV": 4.72, "resistivity_times_mean_free_path_along_best_axis_1e-16_ohm_m2": 12.6, "resistivity_times_mean_free_path_along_worst_axis_1e-16_ohm_m2": 26.3}, "ground_state": {"method": "r²SCAN", "program": "dft", "energy_above_hull_meV_per_atom": 65, "magnetic_order": "none"}, "notes_on_the_results": {"notes": ["The plasma frequency is 4.72 eV in the ab plane and 3.50 along c, with a root mean square of 4.35. On their own k-mesh, these sums have 0.38 states per eV and atom at the Fermi level.", "The resistivity times λ is 12.6 × 10⁻¹⁶ Ω m² in the ab plane and 26.3 along c, with a harmonic mean of 15.2."]}, "run_times": {"this_property": ["r²SCAN single point with band energies, 3 runs (4 atoms, 720 k-points): from 8 s (bands at 288 k-points) to 13 s (bands at 126 k-points) on 4 vCPUs (Intel Xeon), summing to 29 s.", "BoltzTraP2, band interpolation and Boltzmann transport, 2 runs (4 atoms, 2 bands): 4 s (126 irreducible k-points) and 4 s (288 irreducible k-points) on 4 vCPUs (AMD EPYC).", "Together these used 2.5 vCPU-minutes."]}}